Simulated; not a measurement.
{"formula": "RbUWO6", "space_group": "Imma", "property": "band gap", "method": {"name": "HSE06, without phonons or spin–orbit coupling", "program": "dft", "known_error": "We have no test on such magnets, and in our tests on four magnetic dioxides of actinides HSE06 missed the measured gap by 0.3 eV on average."}, "notes": ["Whether the gap is direct is judged in the zone of the magnetic cell, which is twice as large as the crystal's primitive cell and folds its bands.", "Spin–orbit coupling, which is left out, splits a partly filled f shell, and may change this gap markedly.", "The remaining notes are on the crystal's structure and ground state.", "The ground state's moments on uranium are the spins alone, without the orbital moments that spin–orbit coupling brings. The real moments on uranium, and their order, may be quite different, or they may vanish.", "r²SCAN+U can choose the wrong magnetic order, or give one to a crystal that really has none."], "caution": "The crystal's structure or ground state is in some doubt; see the notes after the results.", "structure": {"cell": {"a": 7.42, "b": 7.786, "c": 10.797}, "sites": [["Rb", "4e", 0, 0.25, 0.6196], ["U", "4a", 0, 0, 0], ["W", "4c", 0.25, 0.25, 0.25], ["O", "4e", 0, 0.25, 0.2941], ["O", "4e", 0, 0.25, 0.9217], ["O", "16j", 0.2072, 0.0757, 0.1294]], "relaxed_in": "r²SCAN+U (U = 1 eV on uranium and 3 eV on W)", "starting_structure": "a calculated one from the Alexandria database"}, "values": {"band_gap_eV": 2.48, "gap_type": "direct", "least_direct_gap_eV": 2.48, "band_gap_with_spin_orbit_eV": null, "sizes_of_the_largest_moments_within_atomic_spheres_μB": {"U": 0.88}}, "ground_state": {"method": "r²SCAN+U", "program": "dft", "energy_above_hull_meV_per_atom": 28, "band_gap_eV": 1.52, "band_gap_with_spin_orbit_eV": 1.27, "magnetic_order": "antiferromagnetic"}, "notes_on_the_results": {"notes": ["HSE06 with spin–orbit coupling isn't set up here for magnets. The change that the coupling makes in r²SCAN+U would leave a gap of 2.23 eV, but what it does to this partly filled shell there needn't hold in HSE06.", "The remaining notes are on the crystal's structure and ground state.", "The ground state's band edges weren't searched for again with spin–orbit coupling, so its gap with that may be too wide."]}, "run_times": {"this_property": ["HSE06 single point with band energies, 2 runs (36 atoms, 18 k-points, bands at 7 k-points, spin-polarised): 6.6 to 11 min each on 32 vCPUs.", "PBEsol+U single point, 2 runs (36 atoms, 4 k-points, spin-polarised): 16 to 32 s each on 4 vCPUs.", "PBEsol+U search for the lowest filling of the orbitals (36 atoms, 4 k-points, spin-polarised, light settings): 2.6 min on 4 vCPUs (AMD EPYC).", "Together these used 9.6 vCPU-hours."]}}